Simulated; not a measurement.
{"material": "amorphous SiO₂/largely crystalline HfO₂ with an oxide layer of 75% Ta and 25% Cs", "family": "dipole layers between amorphous silica and largely crystalline hafnia", "design": {"dopant": "Ta", "codopant": "Cs", "share": 25}, "added_cations_1e14_per_cm2": {"Cs": 1.81, "Ta": 5.44}, "method": "Learned potentials made this structure. NEP89 quenched the two films, and PET-MAD relaxed them, and then, with every mass set to 25 u, melted the middle of the stack at 5000 K, held it at 3200 K for 4.5 ps, cooled it to 1400 K in 9 ps and then to 100 K, and relaxed it. r²SCAN at 500 eV (PAW, Γ point, dipole correction) then relaxed it for up to 12 steps, towards 0.12 eV/Å. Atoms tagged 0 stayed where the potentials put them, and those tagged 2 moved as one body. The undoped stacks' and crystalline oxides' values were calculated beforehand in the DFT code, with the same PAW files. A threshold shift is the vacuum step of a blank, which is the same stack with a layer of HfO₂, less this stack's.", "check_against_measurements": "This method missed its check: for six elements, differences between mean shifts were 0.32 V off, where 0.25 was allowed and predicting no change gives 0.44. That supports a large change's direction, and not its size. The other quantities are unchecked. No measured shift was compared for Cs.", "limits": "There is no silicon channel, gate metal or fixed charge, and the layer was put at the interface by hand. The potentials have no explicit long-range electrostatics. PET-MAD's energies favour large dipoles more than r²SCAN's do, so it probably exaggerates differences between layers. The slab's free faces can set its gap. The melt's height is fixed by an assumed volume for each oxide, which the added thickness mostly repeats.", "note": "This is one small glass. Its step scatters from glass to glass by 0.6 to 1.2 V, depending on the layer, so only the mean of many is a prediction. A state's shares are as the DFT code divides it among the atoms, and another division would give other shares.", "zero_of_the_shifts": "The blank only adds HfO₂ to HfO₂, which should shift nothing, yet its vacuum step lies 0.26 ± 0.05 V from that of the stack with no layer, for an unknown cause. So the zero of these shifts is unsure by about that much, and those from the blank were mostly more negative than the measured ones.", "threshold_shift_of_all_cells_V": {"mean": -0.837, "standard_error": 0.093, "cells": 128, "mean_from_the_stack_with_no_layer": -0.572}, "r2SCAN": {"vacuum_step_hafnia_less_silica_eV": -0.461, "slab_gap_eV": 4.133, "highest_filled_state_shares": {"Si": 0.0, "O": 0.95, "Hf": 0.03, "Ta": 0.01, "Cs": 0.0}, "lowest_empty_state_shares": {"Si": 0.01, "O": 0.32, "Hf": 0.04, "Ta": 0.63, "Cs": 0.0}, "threshold_shift_V": -1.514, "largest_force_left_eV_per_angstrom": 0.09, "dopants": {"Cs": {"effective_coordination_number": 7.77, "oxygen_bond_angstrom": 3.14, "share_of_its_oxygens_on_Si": 0.62, "share_of_its_oxygens_on_Hf": 0.19}, "Ta": {"effective_coordination_number": 4.83, "oxygen_bond_angstrom": 1.923, "share_of_its_oxygens_on_Si": 0.24, "share_of_its_oxygens_on_Hf": 0.52}}, "Si_O_Si_bridges": 45, "oxygens_on_one_Si": 6, "O_O_bonds": 0}, "structure_from_the_learned_potentials": {"cell_angstrom": [10.5, 10.5, 30.0], "elements": "Si Si O O O Si O Si Si O O Si O O Si O O O O O O Si O O Si Si Si Si O O O Si O O O O Si O Si O O O O O Si O O O Si O O Si O Si O O Si O O O Si O Si O O O O O Si O Si O O O O Hf O Hf O Hf O O Hf O Hf Hf O O Hf O O O Hf O Hf O Hf O O O Hf O Hf O Hf Hf O Hf O O O O O O O O O O O O Hf O O O O Hf Hf O O Hf O O O Hf Hf Hf O Hf O O Hf O O O Ta Cs O O O O O O Ta O O O O Ta O O Ta O Cs Ta O O Ta O", "tags": "011011000100011110110110101111011001110111111100100100111010000011000100212111112222122221121212211111221112212111212121221212121222212221112211111111111111111111111111", "positions_angstrom": [[5.265, 9.789, 6.274], [7.577, 5.742, 9.286], [0.868, 6.419, 13.372], [4.364, 3.748, 6.679], [8.577, 5.102, 10.394], [1.277, 4.971, 12.823], [2.082, 4.79, 7.329], [4.171, 7.804, 8.287], [0.012, 1.104, 7.001], [3.591, 10.078, 12.016], [4.382, 6.175, 8.007], [0.307, 8.926, 6.009], [2.952, 1.602, 7.484], [9.493, 1.43, 13.412], [9.142, 8.912, 11.277], [7.306, 3.749, 13.799], [6.683, 5.862, 12.392], [5.263, 8.869, 7.651], [9.648, 2.532, 10.814], [9.074, 0.031, 11.252], [6.665, 4.502, 8.8], [3.767, 8.538, 11.407], [1.769, 2.923, 9.241], [0.81, 10.486, 6.112], [9.954, 1.276, 11.852], [8.231, 9.89, 6.246], [1.187, 7.936, 12.938], [6.534, 7.243, 11.568], [2.671, 4.937, 12.001], [1.052, 0.854, 11.84], [0.596, 0.721, 8.499], [6.442, 4.254, 12.554], [1.433, 4.011, 14.086], [3.448, 6.298, 5.638], [4.139, 8.991, 5.348], [7.743, 8.297, 11.885], [2.638, 0.815, 11.519], [6.606, 3.338, 11.143], [2.056, 1.378, 8.817], [2.398, 7.836, 11.855], [9.355, 8.269, 9.82], [1.575, 8.776, 14.237], [6.596, 6.843, 10.006], [4.88, 3.968, 12.912], [9.878, 4.12, 10.388], [3.272, 2.233, 11.97], [1.498, 8.148, 5.218], [10.365, 4.466, 8.806], [9.817, 1.622, 15.05], [6.758, 9.815, 5.588], [2.825, 8.132, 7.429], [5.76, 3.515, 9.712], [8.307, 6.558, 8.099], [2.994, 7.885, 5.821], [3.946, 8.24, 9.824], [2.837, 0.574, 9.928], [3.742, 3.79, 11.772], [8.932, 0.849, 6.638], [10.344, 8.513, 12.251], [9.318, 9.075, 5.32], [3.603, 5.219, 6.899], [0.397, 2.699, 6.89], [4.455, 2.186, 7.285], [5.073, 0.924, 6.448], [4.346, 4.077, 10.289], [0.231, 4.614, 11.648], [5.297, 2.321, 8.684], [10.45, 8.149, 7.428], [1.056, 3.74, 7.999], [5.173, 7.996, 12.038], [9.045, 8.014, 8.257], [8.076, 9.159, 7.679], [2.132, 5.644, 24.722], [5.668, 9.841, 21.071], [9.128, 5.644, 24.719], [9.713, 6.716, 17.687], [6.135, 5.536, 15.458], [3.779, 5.637, 20.717], [6.66, 7.292, 20.266], [7.501, 0.507, 20.622], [9.121, 2.834, 24.778], [2.127, 0.393, 24.728], [0.379, 1.685, 24.356], [0.383, 0.432, 22.772], [9.248, 3.089, 19.588], [9.134, 9.523, 23.259], [9.133, 0.395, 24.73], [0.378, 3.158, 22.97], [3.88, 6.934, 24.354], [3.934, 1.827, 18.518], [5.585, 4.678, 21.102], [5.629, 8.084, 24.781], [7.428, 5.589, 20.635], [5.625, 0.393, 24.715], [2.404, 8.226, 19.45], [7.388, 0.426, 22.772], [2.131, 4.271, 23.251], [9.208, 4.527, 21.204], [1.99, 4.453, 21.103], [2.36, 1.688, 20.74], [5.557, 3.388, 18.774], [3.039, 7.176, 17.568], [9.125, 4.269, 23.252], [7.366, 5.68, 22.772], [0.343, 5.896, 20.591], [4.108, 0.699, 20.535], [8.574, 5.317, 16.723], [5.623, 4.273, 23.255], [2.132, 2.836, 24.779], [3.724, 4.177, 19.338], [2.13, 8.086, 24.78], [0.018, 9.99, 18.764], [3.955, 9.814, 18.968], [5.806, 1.824, 20.289], [7.384, 8.404, 22.969], [0.374, 1.915, 19.261], [5.625, 5.642, 24.733], [9.166, 9.802, 21.144], [3.868, 0.424, 22.767], [8.34, 1.416, 18.669], [5.631, 9.515, 23.251], [5.622, 2.834, 24.779], [0.635, 6.996, 16.259], [3.881, 8.4, 22.962], [9.069, 1.834, 21.097], [3.875, 1.684, 24.348], [1.985, 3.166, 19.366], [3.877, 3.148, 22.954], [3.533, 4.602, 16.006], [7.379, 6.933, 24.356], [0.383, 8.404, 22.959], [0.384, 5.681, 22.767], [7.372, 3.154, 22.96], [0.354, 0.456, 20.661], [0.383, 6.937, 24.35], [2.132, 9.522, 23.253], [3.884, 5.677, 22.77], [5.764, 8.496, 19.059], [4.188, 7.388, 19.864], [2.097, 6.923, 20.972], [7.375, 1.687, 24.35], [9.135, 8.084, 24.782], [2.0, 9.651, 20.933], [5.422, 5.294, 18.106], [8.976, 10.243, 17.81], [7.396, 8.108, 14.873], [7.442, 3.992, 19.308], [0.727, 7.246, 18.975], [5.675, 7.719, 17.249], [8.812, 8.401, 17.282], [9.24, 0.362, 15.994], [1.692, 3.244, 17.346], [4.689, 6.149, 16.603], [0.879, 1.786, 15.264], [7.375, 9.75, 18.954], [5.46, 10.433, 16.614], [3.707, 7.197, 15.112], [2.214, 7.951, 15.934], [3.557, 1.735, 15.684], [0.31, 4.467, 19.156], [7.457, 4.123, 15.79], [8.914, 2.859, 15.578], [5.9, 0.982, 13.81], [2.296, 3.184, 15.649], [9.035, 6.424, 19.619], [6.37, 3.082, 16.883], [3.859, 0.465, 17.114], [2.464, 9.682, 16.737]]}, "structure_after_r2SCAN": {"cell_angstrom": [10.5, 10.5, 30.0], "elements": "Si Si O O O Si O Si Si O O Si O O Si O O O O O O Si O O Si Si Si Si O O O Si O O O O Si O Si O O O O O Si O O O Si O O Si O Si O O Si O O O Si O Si O O O O O Si O Si O O O O Hf O Hf O Hf O O Hf O Hf Hf O O Hf O O O Hf O Hf O Hf O O O Hf O Hf O Hf Hf O Hf O O O O O O O O O O O O Hf O O O O Hf Hf O O Hf O O O Hf Hf Hf O Hf O O Hf O O O Ta Cs O O O O O O Ta O O O O Ta O O Ta O Cs Ta O O Ta O", "tags": "011011000100011110110110101111011001110111111100100100111010000011000100212111112222122221121212211111221112212111212121221212121222212221112211111111111111111111111111", "positions_angstrom": [[5.265, 9.789, 6.274], [7.566, 5.748, 9.282], [0.847, 6.381, 13.29], [4.364, 3.748, 6.679], [8.576, 5.119, 10.387], [1.281, 4.927, 12.783], [2.082, 4.79, 7.329], [4.171, 7.804, 8.287], [0.012, 1.104, 7.001], [3.552, 10.054, 12.008], [4.382, 6.175, 8.007], [0.307, 8.926, 6.009], [2.952, 1.602, 7.484], [9.454, 1.383, 13.293], [9.086, 8.899, 11.254], [7.408, 3.671, 13.675], [6.683, 5.841, 12.34], [5.263, 8.869, 7.651], [9.612, 2.516, 10.734], [9.051, 0.012, 11.143], [6.665, 4.502, 8.8], [3.705, 8.519, 11.387], [1.774, 2.923, 9.234], [0.81, 10.486, 6.112], [9.931, 1.253, 11.75], [8.231, 9.89, 6.246], [1.128, 7.907, 12.874], [6.474, 7.227, 11.536], [2.69, 4.928, 11.984], [1.031, 0.85, 11.75], [0.596, 0.721, 8.499], [6.471, 4.229, 12.516], [1.426, 3.943, 14.02], [3.448, 6.298, 5.638], [4.139, 8.991, 5.348], [7.654, 8.326, 11.819], [2.628, 0.808, 11.503], [6.621, 3.308, 11.107], [2.056, 1.378, 8.817], [2.286, 7.854, 11.726], [9.356, 8.229, 9.819], [1.606, 8.715, 14.157], [6.554, 6.84, 9.97], [4.915, 3.931, 12.886], [9.856, 4.11, 10.365], [3.264, 2.224, 11.96], [1.498, 8.148, 5.218], [10.365, 4.466, 8.806], [9.856, 1.508, 14.909], [6.758, 9.815, 5.588], [2.825, 8.132, 7.429], [5.766, 3.51, 9.704], [8.307, 6.558, 8.099], [2.994, 7.885, 5.821], [3.936, 8.263, 9.805], [2.864, 0.584, 9.913], [3.759, 3.777, 11.764], [8.932, 0.849, 6.638], [10.243, 8.499, 12.282], [9.318, 9.075, 5.32], [3.603, 5.219, 6.899], [0.397, 2.699, 6.89], [4.455, 2.186, 7.285], [5.073, 0.924, 6.448], [4.355, 4.074, 10.279], [0.244, 4.561, 11.605], [5.297, 2.321, 8.684], [10.45, 8.149, 7.428], [1.056, 3.74, 7.999], [5.089, 7.926, 12.02], [9.045, 8.014, 8.257], [8.076, 9.159, 7.679], [2.239, 5.399, 24.519], [5.775, 9.6, 20.866], [9.234, 5.399, 24.516], [9.796, 6.559, 17.522], [6.183, 5.382, 15.287], [3.881, 5.404, 20.521], [6.776, 7.061, 20.07], [7.605, 0.288, 20.434], [9.227, 2.589, 24.575], [2.233, 0.148, 24.525], [0.485, 1.44, 24.153], [0.489, 0.187, 22.57], [9.351, 2.867, 19.398], [9.241, 9.278, 23.056], [9.239, 0.15, 24.527], [0.484, 2.913, 22.767], [3.986, 6.688, 24.152], [4.09, 1.597, 18.326], [5.69, 4.438, 20.879], [5.736, 7.838, 24.579], [7.538, 5.36, 20.442], [5.732, 0.148, 24.512], [2.51, 7.998, 19.276], [7.494, 0.181, 22.569], [2.237, 4.026, 23.048], [9.317, 4.293, 20.999], [2.097, 4.218, 20.91], [2.481, 1.456, 20.539], [5.654, 3.166, 18.613], [3.109, 6.962, 17.4], [9.232, 4.024, 23.05], [7.472, 5.435, 22.57], [0.448, 5.668, 20.395], [4.215, 0.47, 20.35], [8.61, 5.195, 16.598], [5.729, 4.028, 23.052], [2.239, 2.59, 24.576], [3.815, 3.953, 19.132], [2.236, 7.841, 24.578], [0.077, 9.798, 18.555], [4.06, 9.6, 18.776], [5.914, 1.601, 20.133], [7.491, 8.159, 22.767], [0.474, 1.694, 19.097], [5.732, 5.396, 24.53], [9.262, 9.568, 20.937], [3.974, 0.179, 22.564], [8.416, 1.209, 18.495], [5.737, 9.27, 23.048], [5.729, 2.589, 24.576], [0.721, 6.787, 16.094], [3.987, 8.155, 22.759], [9.166, 1.608, 20.91], [3.981, 1.439, 24.146], [2.081, 2.942, 19.194], [3.983, 2.903, 22.751], [3.597, 4.402, 15.845], [7.486, 6.688, 24.154], [0.489, 8.159, 22.757], [0.491, 5.436, 22.565], [7.479, 2.909, 22.757], [0.443, 0.217, 20.462], [0.489, 6.692, 24.148], [2.238, 9.276, 23.05], [3.99, 5.432, 22.568], [5.854, 8.282, 18.917], [4.291, 7.156, 19.683], [2.205, 6.684, 20.78], [7.482, 1.442, 24.148], [9.241, 7.838, 24.579], [2.101, 9.425, 20.741], [5.513, 5.076, 17.925], [9.041, 10.059, 17.606], [7.305, 8.053, 14.788], [7.551, 3.78, 19.103], [0.817, 7.057, 18.806], [5.724, 7.524, 17.097], [8.892, 8.22, 17.066], [9.271, 0.226, 15.794], [1.781, 2.986, 17.179], [4.748, 5.951, 16.462], [0.935, 1.616, 15.042], [7.457, 9.546, 18.749], [5.531, 10.218, 16.344], [3.753, 7.008, 14.938], [2.281, 7.765, 15.777], [3.616, 1.531, 15.495], [0.417, 4.248, 18.958], [7.52, 3.99, 15.672], [9.017, 2.762, 15.492], [6.0, 0.911, 13.66], [2.359, 2.989, 15.485], [9.141, 6.213, 19.444], [6.438, 2.884, 16.705], [3.956, 0.253, 16.919], [2.537, 9.486, 16.617]]}, "run_times": ["melt and quench of 2 cells with the learned potential PET-MAD, 64 runs (168 atoms): 2,110 to 6,771 s each on 4 vCPUs (AMD EPYC, Intel Xeon).", "r²SCAN relaxation, 128 runs (168 atoms): 144 to 1,174 s each on 16 vCPUs (AMD EPYC, Intel Xeon).", "HSE06 single point, 4 runs (168 atoms): 467 to 1,101 s each on 16 vCPUs (AMD EPYC)."]}